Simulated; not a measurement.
{"formula": "SbAs", "space_group": "R3m", "property": "relaxed structure and ground state", "method": {"name": "r²SCAN+D3", "program": "dft", "in_general": "The crystal is relaxed with density functional theory in a plane-wave PAW code, using r²SCAN+D3, with spin. That is r²SCAN, a meta-GGA functional, with the D3(BJ) correction for dispersion forces. DFT starts from a learned potential's guess (PET-MAD or PET-OMat) where that lies near the starting structure, and from the starting structure too where the guess goes far. A few collinear magnetic orders are tried wherever a moment survives, and the relaxation keeps the starting symmetry unless such an order lowers it. All this is at 0 K, for perfectly ordered crystals, without zero-point energy, spin–orbit coupling or a Hubbard U. D3 adds an attraction between pairs of atoms, whose strength goes by their elements and their numbers of neighbours. It is used with Becke–Johnson damping and without its three-body term. D4 has one, but its pair terms differ too, since they depend on charges and have other fitted numbers. In the binding between layers, chains or molecules, that difference outweighed the triples in about half of 38 crystals that we compared. For some elements the pairs' strength can change abruptly with the number of neighbours, which put steps of up to 75 meV per atom in the energies of their measured crystals as we scaled the cells. Such steps turned up with Cr, Mn, Fe, Co, Ni, Ge, Mo, Tc, Ru, Pd, In, Sn, W, Re, Tl and Pb, though seldom with some of them.", "caveats": ["SbAs is usually described with Sb and As sharing the one site of arsenic's structure. This is an ordered model of it, in R3m."]}, "values": {"volume_Å3_per_atom": 25.67, "density_g_per_cm3": 6.36, "formation_energy_eV_per_atom": -0.011, "band_gap_eV": 0.0, "magnetic_order": "none"}, "structure": {"cell": {"a": 4.048, "c": 10.853}, "sites": [["Sb", "3a", 0, 0, 0.232], ["As", "3a", 0, 0, 0.7707]], "relaxed_in": "r²SCAN+D3", "starting_structure": "a guess, made by ordering Sb and As on the sites of arsenic's structure, in the cell of an entry of the Crystallography Open Database", "before_relaxation": {"space_group": "R3m", "cell": {"a": 4.025, "c": 10.837}, "sites": [["Sb", "3a", 0, 0, 0.232], ["As", "3a", 0, 0, 0.768]]}}, "notes_on_the_results": {"notes": ["Relaxed SbAs: space group R3m, 2 atoms in the primitive cell, 25.67 Å³ per atom, 6.36 g/cm³", "Neighbours: Sb has 6 As (3 at 2.72 and 3 at 3.23 Å). As has 6 Sb (3 at 2.72 and 3 at 3.23 Å).", "The strongest bonds, judged by their lengths, form layers, but the longer bonds between those, of which the shortest is Sb–As at 3.23 Å, add up to enough for the network to count as three-dimensional. They wouldn't if all were about 0.1 Å longer, so calling it three-dimensional says little about how firmly the layers hold.", "Formation energy: −0.011 eV per atom, from rhombohedral Sb (space group R-3m) and grey As (space group R-3m).", "Magnetism: no moments survive from a start with parallel spins.", "Band gap (r²SCAN+D3): none, as the valence and conduction bands overlap, by at least 0.56 eV. The density of states at the Fermi level, averaged over about 0.1 eV, is 0.09 per eV per atom."]}, "run_times": {"this_calculation": ["The learned potential PET-MAD, first guess at the structure, which DFT may not use (2 atoms): 29 s on 4 vCPUs (AMD EPYC).", "r²SCAN+D3 single point, 3 runs (2 atoms): from 3 s (6×6×6 k-mesh, light settings) to 6 s (196 k-points, spin-polarised) on 4 vCPUs (AMD EPYC), summing to 13 s.", "r²SCAN+D3 relaxation, 3 runs (2 atoms): from 10 s (7×7×7 k-mesh, 8 steps) to 23 s (16×16×16 k-mesh, 7 steps) on 4 vCPUs (AMD EPYC), summing to 47 s.", "r²SCAN+D3 single point with band energies, 4 runs (2 atoms, 1,024 k-points): from 4 s (bands at 37 k-points) to 14 s (bands at 1,486 k-points) on 4 vCPUs (AMD EPYC), summing to 30 s.", "s-dftd3, D3 dispersion energies at several volumes (2 atoms): 2 s on 4 vCPUs (AMD EPYC).", "Together these used 8.1 vCPU-minutes."]}}